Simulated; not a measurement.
{"formula": "In2Se", "space_group": "Pnnm", "property": "surface energy and work function", "of": {"face": "(1 1 0)", "termination": "In, with In at 0.18 Å and Se at 0.64 Å beneath it as cut"}, "method": {"name": "r²SCAN+rVV10 on a slab", "program": "dft"}, "notes": ["The cut parts a slightly buckled plane of atoms, and a face that ends in the whole plane can have very different values.", "The cut breaks 5.5 In–In (3.16 Å) and 5.5 In–Se (2.84 to 3.08 Å) bonds per nm², besides 2.7 In–In (3.48 Å) contacts, for the two new faces together.", "The slab is bare and stoichiometric. A learned potential (PET-OMat) chose its cut and starting positions, from which r²SCAN+rVV10 relaxed it."], "caution": "Some of these results are doubtful; see the notes after them.", "structure": {"cell": {"a": 11.355, "b": 15.185, "c": 3.867}, "sites": [["In", "4g", 0.0886, 0.1136, 0], ["In", "4g", 0.1845, 0.4791, 0], ["In", "4g", 0.2573, 0.7481, 0], ["In", "4g", 0.3943, 0.1291, 0], ["Se", "4g", 0.0687, 0.3192, 0], ["Se", "4g", 0.1576, 0.9176, 0]], "relaxed_in": "r²SCAN+rVV10", "starting_structure": "a calculated one from the Materials Project", "slab": {"atoms": 48, "thickness_A": 18.2, "surface_cell": {"a": 3.87, "b": 18.96, "gamma": 90.0}}}, "values": {"surface_energy_J_per_m2": null, "work_function_eV": null}, "ground_state": {"method": "r²SCAN+rVV10", "program": "dft", "energy_above_hull_meV_per_atom": 124, "magnetic_order": "none"}, "notes_on_the_results": {"notes": ["More than 3.5 Å below the face, neighbouring atoms move 1.0 Å against each other as the slab relaxes, so it may no longer be a piece of this crystal. So its figures are unreliable, and none is given as a value.", "The remaining notes are on the crystal's structure and ground state.", "Another structure of this formula, one from Alexandria in space group P-3m1, lies 75 meV per atom below the crystal."], "on_the_method": {"known_error": "None applies, since it gives no value."}}, "run_times": {"this_property": ["The learned potential PET-OMat, first guess at the structure, which DFT may not use (24 atoms): 17 s on 4 vCPUs (AMD EPYC).", "The learned potential PET-OMat, screening and relaxations of candidate slabs, 4 runs: from 99 s (at most 112 atoms, 1 face) to 9.3 min (at most 112 atoms, 12 faces) on 16 vCPUs (AMD EPYC), summing to 19 min.", "r²SCAN+rVV10 relaxation in a fixed cell, 6 runs (cell with vacuum): from 42 s (24 atoms, 30 k-points, 5 steps) to 4.0 min (48 atoms, 20 k-points, 11 steps) on 16 vCPUs (AMD EPYC), summing to 13 min.", "r²SCAN+rVV10 single point, 9 runs: from 38 s (24 atoms, 70 k-points, cell with vacuum) to 88 s (48 atoms, 42 k-points, cell with vacuum) on 16 vCPUs (AMD EPYC), summing to 9.1 min.", "Together these used 11 vCPU-hours.", "These runs were for 6 cuts of its faces together."]}}